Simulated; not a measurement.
{"formula": "InSbS4", "space_group": "P2/m", "property": "surface energy and band edges", "of": {"face": "(0 1 1)", "termination": "half a plane of Sb, with 2 S at 0.77 Å beneath it as cut"}, "method": {"name": "r²SCAN+rVV10 on a slab, with HSE06 for the band edges that are marked so", "program": "dft", "known_error": "In our tests on ten faces, ionisation energies were on average 0.4 eV off in HSE06 and 0.8 in r²SCAN, and up to 1.1 and 1.7 too low (MgO), and seven faces' affinities 0.3 and 0.4 eV off on average, and up to 0.9 and 1.2; the surface energy is untested."}, "notes": ["The band edges given are the crystal's own.", "The surface stress is rough: in our test on one face of a metal, it went from 0.8 to 1.9 N/m with the mesh and the thickness.", "Layers, chains or molecules can stay where the learned potential left them, with forces under the limit, so the outer atoms' moves are unsure.", "The cut leaves half of one plane on each side, and a face that ends in a whole plane can have very different values.", "The cut breaks 6.8 Sb–S (2.50 to 2.56 Å) and 4.5 In–S (2.61 Å) bonds per nm², for the two new faces together.", "The slab is bare and stoichiometric. A learned potential (PET-OMat) chose its cut and starting positions, from which r²SCAN+rVV10 relaxed it, with its middle held. A reconstruction may have been missed.", "The values leave out spin–orbit coupling.", "The remaining notes are on the crystal's structure and ground state.", "Without spin–orbit coupling, a narrow gap in r²SCAN+rVV10 of a compound of Sb, Te, Hg or Tl can be too wide as well as too narrow."], "caution": "Some of these results are doubtful; see the notes after them.", "values": {"surface_energy_J_per_m2": 0.36, "ionisation_energy_eV": 5.84, "electron_affinity_eV": 5.27, "ionisation_energy_hse06_eV": 6.23, "electron_affinity_hse06_eV": 5.1, "work_function_eV": 5.3, "gap_at_face_eV": 0.0, "tensile_surface_stress_averaged_over_directions_N_per_m": -0.2, "outer_atoms_move_out_from_slab_middle_A": {"Sb": -0.01}}, "structure": {"cell": {"a": 6.381, "b": 3.666, "c": 5.909, "beta": 89.8}, "sites": [["In", "1a", 0, 0, 0], ["Sb", "1e", 0.5, 0.5, 0], ["S", "2m", 0.3423, 0, 0.251], ["S", "2n", 0.1817, 0.5, 0.7544]], "relaxed_in": "r²SCAN+rVV10", "starting_structure": "a calculated one from the Alexandria database", "slab": {"atoms": 84, "thickness_A": 21.8, "surface_cell": {"a": 6.38, "b": 13.91, "gamma": 89.8}}}, "ground_state": {"method": "r²SCAN+rVV10", "program": "dft", "energy_above_hull_meV_per_atom": 66, "magnetic_order": "none"}, "notes_on_the_results": {"notes": ["Relaxing forms new S–S bonds of 2.04 Å.", "It moves S atoms by up to 2.4 Å, so the values are of a face that has rearranged, and may no longer end as it was cut.", "The face has states of its own at the Fermi level. Moments or a larger reconstruction could open a gap and lower the energy.", "HSE06 was run on a mesh that is coarse for a slab with no gap, so its band edges are less sure."]}, "run_times": {"this_property": ["The learned potential PET-OMat, first guess at the structure, which DFT may not use (6 atoms): 7 s on 4 vCPUs (AMD EPYC).", "The learned potential PET-OMat, screening and relaxations of candidate slabs, 3 runs (at most 128 atoms): from 62 s (1 face) to 2.7 min (13 faces) on 16 vCPUs (AMD EPYC), summing to 6.0 min.", "r²SCAN+rVV10 relaxation in a fixed cell, 7 runs (cell with vacuum): from 19 s (18 atoms, 28 k-points, 4 steps) to 2.9 min (72 atoms, 25 k-points, 8 steps) on 16 vCPUs, summing to 9.5 min.", "r²SCAN+rVV10 single point, 13 runs: from 7 s (12 atoms, 128 k-points) to 3.4 min (72 atoms, 56 k-points, cell with vacuum) on 16 vCPUs (AMD EPYC), summing to 13 min.", "r²SCAN+rVV10 single point, 2 runs: 12 s (6 atoms, 240 k-points) and 17 s (18 atoms, 15 k-points, cell with vacuum) on 4 vCPUs (AMD EPYC).", "r²SCAN+rVV10 single point with band energies, 2 runs (cell with vacuum): 20 s (24 atoms, 40 k-points, bands at 26 k-points) and 2.0 min (84 atoms, 15 k-points, bands at 17 k-points) on 16 vCPUs (AMD EPYC).", "r²SCAN+rVV10 single point with band energies, 2 runs (6 atoms, bands at 1 k-point): 9 s (108 k-points) and 10 s (144 k-points) on 4 vCPUs (AMD EPYC).", "HSE06 single point with band energies (6 atoms, 108 k-points, bands at 7 k-points): 10 s on 16 vCPUs (AMD EPYC).", "HSE06 single point, 3 runs (cell with vacuum): from 26 s (18 atoms, 15 k-points) to 4.2 min (60 atoms, 6 k-points) on 16 vCPUs (AMD EPYC), summing to 7.4 min.", "Together these used 10 vCPU-hours.", "These runs were for 3 cuts of its faces together."]}}